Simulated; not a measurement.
{"formula": "LiBaScBr6", "space_group": "P-31c", "property": "Bader charges", "method": {"name": "r²SCAN+rVV10, with Bader's analysis of the density", "program": "our DFT code", "known_error": "In our tests on over 100 crystals, our DFT code's and VASP's mean charges of an element differed by 0.01 e in the median, and by about 0.3 e at most, in perchlorates, where our DFT code's match a calculation with all the electrons."}, "notes": ["A Bader charge is not an oxidation state: in a salt it's usually smaller, and in an alloy it also counts how the atoms share the space.", "Our own script averages the atoms' charges, and gives any maximum of the density on a bond between two like atoms of a non-metal or metalloid to those atoms.", "The remaining notes are on the crystal's structure and ground state.", "The gap of a halide in r²SCAN+rVV10 is typically 25 to 35% too narrow, by our tests."], "values": {"mean_charges_e": {"Li": 0.91, "Ba": 1.6, "Sc": 1.94, "Br": -0.74}, "mean_basin_volumes_Å3": {"Li": 3.8, "Ba": 28.7, "Sc": 10.4, "Br": 40.2}}, "structure": {"cell": {"a": 6.969, "c": 13.656}, "sites": [["Li", "2c", "1/3", "2/3", 0.25], ["Ba", "2b", 0, 0, 0], ["Sc", "2d", "2/3", "1/3", 0.25], ["Br", "12i", 0.0067, 0.3755, 0.6378]], "relaxed_in": "r²SCAN+rVV10", "starting_structure": "a calculated one from the Alexandria database"}, "ground_state": {"method": "r²SCAN+rVV10", "program": "our DFT code", "energy_above_hull_meV_per_atom": 50, "magnetic_order": "none"}, "run_times": {"this_property": ["Our DFT code, r²SCAN+rVV10 single point with Bader charges (18 atoms, 75 k-points): 16 s on 16 vCPUs (Intel Xeon)."]}}